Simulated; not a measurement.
{"formula": "FePt2Cu", "space_group": "P4/mmm", "property": "electric field gradients and quadrupole couplings", "method": {"name": "r²SCAN", "program": "dft", "known_error": "In our tests on 74 crystals, none a known magnet or with a U, 83 quadrupole couplings lay typically 10% from the measured ones, but small ones can be far off, and in four salts with nearly degenerate d orbitals Fe's Mössbauer splittings were mostly 1.6 to 3 times too large."}, "notes": ["The gradients are for atoms at rest. Vzz is the tensor's principal value of largest size. A coupling is the size of eQVzz/h, for the isotope's tabulated quadrupole moment Q (Stone, IAEA, INDC(NDS)-0833, 2021).", "Spin–orbit coupling is left out, which can move the gradients at and beside Pt. In our tests it moved some heavy elements' by next to nothing, and Bi's in Bi₂Se₃ by over half.", "The gradients are those of the magnetic state, whose order, uneven filling of the orbitals or slight distortion can give a site a gradient or an asymmetry that the structure's symmetry forbids. Where it makes a site's atoms differ, the largest is given. An NQR line leaves out the hyperfine field of that order, which would split it.", "The remaining notes are on the crystal's structure and ground state.", "r²SCAN puts the magnetic metals Cr, Fe and Co too low in energy beside many of their compounds, so one that has been made can seem unstable, most of all where that element is among its competing phases.", "r²SCAN can give a metal moments that are too large, or that the real one lacks, and can choose the wrong order."], "caution": "Some of these results are doubtful; see the notes after them.", "structure": {"cell": {"a": 3.933, "c": 3.539}, "sites": [["Fe", "1a", 0, 0, 0], ["Pt", "2e", 0, 0.5, 0.5], ["Cu", "1c", 0.5, 0.5, 0]], "relaxed_in": "r²SCAN", "starting_structure": "a calculated one from the Materials Project"}, "values": {"sites": {"Fe": {"Vzz_1e21_V_per_m2": -3.45, "asymmetry": 0.0}, "Pt": {"Vzz_1e21_V_per_m2": null}, "Cu": {"Vzz_1e21_V_per_m2": -1.5, "asymmetry": 0.0, "Vzz_axis": "along c", "isotope": "63Cu", "quadrupole_coupling_size_MHz": 7.96, "highest_NQR_line_MHz": 3.98}}}, "ground_state": {"method": "r²SCAN", "program": "dft", "energy_above_hull_meV_per_atom": 21, "magnetic_order": "antiferromagnetic"}, "notes_on_the_results": {"notes": ["In 10²¹ V/m², Vzz comes out as +13.8 (asymmetry 0.27) at Pt. That isn't given as a value, since it's what is left of large parts that cancel, on which our codes have disagreed.", "By Löwdin's projections, Cu's d orbitals hold 9.73 electrons, and dxy + dx²−y² − (dxz + dyz)/2 − dz² is +0.01, with z along the axis of Vzz. These counts move charge from anions to cations, so they compare only between sites with like neighbours, and to about 0.03 electron. A positive imbalance makes Vzz more positive, but uneven p orbitals, which aren't counted, often outweigh it.", "At Fe, a coarser mesh of k-points may change the gradient by up to a quarter, or by 0.04 × 10²¹ V/m² where it is small.", "The remaining notes are on the crystal's structure and ground state.", "The crystal lies 21 meV per atom above another structure of this formula, one from OQMD in space group I4/mmm."]}, "run_times": {"this_property": ["r²SCAN single point with electric field gradients, 2 runs (8 atoms, spin-polarised): 29 s (1,664 k-points) and 44 s (3,630 k-points) on 16 vCPUs (AMD EPYC).", "r²SCAN single point (8 atoms, 784 k-points, spin-polarised): 43 s on 4 vCPUs (AMD EPYC).", "Together these used 22 vCPU-minutes."]}}